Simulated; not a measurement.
{"formula": "Ba2MgSi2O7", "space_group": "P-42_1m", "property": "piezoelectric response", "method": {"name": "r²SCAN, from the Berry phases and stresses of strained cells, the Born charges and the vibrations at Γ, at 0 K", "program": "dft", "known_error": "In our tests of r²SCAN on three crystals like wurtzite, d₃₃ was 2 to 20% from the measured one, and a soft crystal's coefficients, or those whose electrons' and atoms' parts largely cancel, can be much further off."}, "notes": ["The coefficients are the independent ones of one domain, in Voigt's notation, with x along a and y in the plane of a and b. e is for a held strain, and d for a free crystal.", "The remaining notes are on the crystal's structure and ground state.", "The gap in r²SCAN is typically 20 to 30% too narrow, by our tests."], "caution": "Some of these results are doubtful; see the notes after them.", "values": {"largest_longitudinal_e_C_per_m2": 0.0, "largest_longitudinal_d_pC_per_N": 0.1, "largest_shear_d_pC_per_N": 2.7, "size_of_hydrostatic_d_pC_per_N": 0.0, "largest_longitudinal_g_mV_m_per_N": 0.9, "largest_thickness_coupling_k2_percent": 0.0, "largest_shear_thickness_coupling_k2_percent": 0.1, "largest_clamped_film_e31f_C_per_m2": 0.14, "largest_harvesting_figure_GPa": 0.3, "e_C_per_m2": {"e14": 0.07, "e36": -0.14}, "d_pC_per_N": {"d14": 1.5, "d36": -2.7}, "elastic_constants_GPa": {"C11": 147, "C12": 65.9, "C13": 63.3, "C33": 137, "C44": 44.7, "C66": 50.8}}, "structure": {"cell": {"a": 8.214, "c": 5.424}, "sites": [["Ba", "4e", 0.1648, 0.6648, 0.4899], ["Mg", "2a", 0, 0, 0], ["Si", "4e", 0.3629, 0.8629, 0.0448], ["O", "2c", 0, 0.5, 0.8616], ["O", "4e", 0.3593, 0.8593, 0.7487], ["O", "8f", 0.0778, 0.1944, 0.8226]], "relaxed_in": "r²SCAN", "starting_structure": "a calculated one from the Materials Project"}, "ground_state": {"method": "r²SCAN", "program": "dft", "energy_above_hull_meV_per_atom": 0, "magnetic_order": "none"}, "notes_on_the_results": {"notes": ["The longitudinal e is largest in size along (x, y, z) = (0.58, 0.58, 0.58), at 0.00 C/m². Of that, +0.05 comes from the electrons with the atoms held, and −0.05 from the atoms' shifts.", "A plate's most nearly longitudinal thickness vibration has a coupling k² of under 0.1%, however the plate is cut. A shear thickness vibration's k² is up to 0.1%, with the normal along the lattice's [110]. Its motion is along (x, y, z) = (0.00, 0.00, 1.00), with an e of 0.07 C/m² in size and a stiffness at zero field of 44.7 GPa. The static permittivity along that normal is 8.0.", "In a film that its substrate holds in the plane, the transverse coefficient e₃₁,f, which is the charge on its faces for a stretch in the plane, is up to 0.14 C/m² in size, with the film's normal along c. With that normal, e₃₁,f is −0.14 C/m² for a stretch along (x, y, z) = (0.71, 0.71, 0.00), against +0.14 for one across that. Of the −0.14, +0.04 comes from the electrons with the atoms held, and −0.18 from the atoms' shifts, to which the vibration at 179 cm⁻¹ (52% Ba and 32% O, by kinetic energy) gives −0.15. The harvesting figure e₃₁,f²/ε is up to 0.3 GPa, with the normal along c, where the film's relative permittivity is 7.4.", "In size, the largest longitudinal d is 0.1 pC/N, along (x, y, z) = (0.58, 0.58, 0.58). The largest voltage coefficient g of a plate with electrodes on its faces, which is d over the free crystal's permittivity, both along its normal, is 0.9 mV m/N, along (x, y, z) = (0.57, 0.57, 0.59). The largest shear coefficient of any cut is 2.7 pC/N in size, with the field along c, and the shear in the plane normal to the field. The crystal isn't polar, so an equal pressure on all sides gives no polarisation.", "The electrons' and the atoms' parts largely cancel, so e and the figures that follow from it are rough."]}, "run_times": {"this_property": ["r²SCAN DFPT Γ-point phonons, permittivity and Born charges with their ground state (24 atoms, 24 k-points, further k-points of its own for the field's response): 50 s on 16 vCPUs (AMD EPYC).", "r²SCAN single point with Berry-phase polarisation, 5 runs (24 atoms, 45 k-points): 51 to 80 s each on 4 vCPUs, summing to 5.6 min.", "Together these used 36 vCPU-minutes."]}}